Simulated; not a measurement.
{"formula": "Ba3ZnIn", "space_group": "P2_1/c", "property": "magnetic ground state among collinear orders", "method": {"name": "r²SCAN", "program": "dft", "known_error": "On metals with no moment on V to Ni or in an f shell in our tests, it told rightly whether a magnet has a net moment or is an antiferromagnet in 4 of 7, gave moments to 7 of 18 that have no magnetic order, and made weak magnets' moments several times too large. Its competing phases and elements may have used any of our builds. Put on one zero, their energies agreed within 0.13 meV per atom in nine of ten, but about one magnetic run in fifty ended in another state."}, "notes": ["The moments are spins alone, and a site's is that within a sphere whose radius is about 0.4 of its atom's shortest bond.", "A label such as Ba2 counts that element's sites, in the structure's order.", "The polarisation is averaged over about 0.1 eV.", "r²SCAN can give a metal moments that are too large, or that the real one lacks, and can choose the wrong order."], "caution": "Some of these results are doubtful; see the notes after them.", "structure": {"cell": {"a": 10.836, "b": 6.915, "c": 13.487, "beta": 118.19}, "sites": [["Ba", "4e", 0.0436, 0.1118, 0.162], ["Ba", "4e", 0.3239, 0.6643, 0.1639], ["Ba", "4e", 0.3669, 0.2068, 0.9668], ["Zn", "4e", 0.2692, 0.6878, 0.8882], ["In", "4e", 0.0489, 0.1065, 0.4292]], "relaxed_in": "r²SCAN", "starting_structure": "a calculated one from the Alexandria database"}, "values": {"magnetic_order": "ferromagnetic", "kind_of_order_is_decided_in_this_method": false, "net_moment_μB_per_formula_unit": 0.23, "magnetisation_T": 0.012, "site_moments_μB": {"Ba2": 0.04, "Ba3": 0.06, "Zn": -0.07}, "spin_polarisation_at_fermi_level_percent": 13, "list_of_orders": [{"order": "parallel spins", "energy_meV_per_magnetic_atom": 0}, {"order": "no moments", "energy_meV_per_magnetic_atom": 48}]}, "ground_state": {"method": "r²SCAN", "program": "dft", "energy_above_hull_meV_per_atom": 91}, "notes_on_the_results": {"notes": ["By their coarse meshes of k-points, the list's energies can be several meV off.", "Another structure of this formula, one from Alexandria in space group Cmcm, lies 59 meV per atom below the crystal.", "The magnetic order is undecided, since a rougher run with opposed spins, which are slight within the atomic spheres, ended near or below parallel spins and wasn't followed up. The values are for the lowest of the other states.", "No state is clearly lower than this one, of those found from eight collinear starts. The list's distances and energies, per Zn, are from rougher runs with fewer k-points, on the structure relaxed from parallel spins. With the two compared states relaxed and with the full k-points, the best other state lies 40 meV per Zn higher. One rougher run, whose opposed spins are slight within the atomic spheres, ended 2.8 meV per Zn above parallel spins, and isn't counted among the other states. So parallel spins may lead by less or not at all."]}}